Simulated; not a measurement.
{"formula": "ZnSb", "space_group": "Pbca", "property": "relaxed structure and ground state", "method": {"name": "r²SCAN", "program": "ABINIT 10.8.3", "in_general": "The crystal is relaxed with density functional theory in ABINIT, a plane-wave PAW code, using r²SCAN, a meta-GGA functional, with spin. DFT starts from a learned potential's guess (PET-MAD or PET-OMat) where that lies near the starting structure, and from the starting structure too where the guess goes far. A few collinear magnetic orders are tried wherever a moment survives, and the relaxation keeps the starting symmetry unless such an order lowers it. All this is at 0 K, for perfectly ordered crystals, without zero-point energy, spin–orbit coupling, a Hubbard U or long-range dispersion forces. ABINIT's PAW files are the JTH set, which was made with PBE."}, "structure": {"cell": {"a": 6.217, "b": 7.734, "c": 8.135}, "sites": [["Zn", "8c", 0.0366, 0.1043, 0.1265], ["Sb", "8c", 0.1412, 0.5832, 0.891]], "relaxed_in": "r²SCAN", "starting_structure": "a measured one from the Crystallography Open Database", "before_relaxation": {"space_group": "Pbca", "cell": {"a": 6.218, "b": 7.741, "c": 8.115}, "sites": [["Zn", "8c", 0.0461, 0.1115, 0.1327], ["Sb", "8c", 0.142, 0.5841, 0.8917]]}}, "values": {"volume_Å3_per_atom": 24.45, "density_g_per_cm3": 6.36, "formation_energy_eV_per_atom": -0.072, "band_gap_eV": 0.36, "least_direct_gap_eV": 0.66, "magnetic_order": "none"}, "measured": ["Measured at an unlisted temperature: a = 6.218 Å, b = 7.741 Å and c = 8.115 Å (Wyckoff, Crystal Structures, volume 1, 1963; COD 9008882). The relaxed volume is 0.1% larger. In the measured cell, the relaxed fractional coordinates put every atom within 0.10 Å of its measured place."], "notes_on_the_results": {"notes": ["Relaxed ZnSb: space group Pbca, 16 atoms in the primitive cell, 24.45 Å³ per atom, 6.36 g/cm³", "Neighbours: Zn has 1 Zn at 2.65 Å and 4 Sb at 2.66 to 2.86 Å. Sb has 4 Zn at 2.66 to 2.86 Å and 1 Sb at 2.81 Å.", "Formation energy: −0.072 eV per atom, from hcp Zn (space group P6_3/mmc) and rhombohedral Sb (space group R-3m).", "Magnetism: no moments survive from a start with parallel spins.", "Band gap (r²SCAN): 0.36 eV, indirect, from a point near k = (0.43, 0, 0) to a point near k = (0, 0, 0.4). The least direct gap is 0.66 eV, at a point near k = (0.47, 0, 0). Here k is in the reciprocal axes of the conventional cell."]}, "run_times": {"this_calculation": ["ABINIT, r²SCAN single point, 3 runs (16 atoms): from 9.0 min (64 k-points) to 12 min (48 k-points) on 16 vCPUs (AMD EPYC), summing to 30 min.", "The learned potential PET-OMat, finite-difference Hessian to precondition DFT's relaxation, 2 runs (16 atoms): 8 to 10 s each on 4 vCPUs.", "ABINIT, r²SCAN relaxation, 2 runs (16 atoms): 27 min (24 k-points, 5 steps) and 29 min (48 k-points, 3 steps) on 16 vCPUs (AMD EPYC).", "ABINIT, r²SCAN single point with band energies (16 atoms, 48 k-points, bands at 190 k-points): 34 min on 16 vCPUs (AMD EPYC).", "Together these used 32 vCPU-hours."]}}